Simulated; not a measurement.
{"formula": "Ag2HgSiTe2Se2", "space_group": "C2", "property": "effective masses", "method": {"name": "r²SCAN+rVV10 without spin–orbit coupling or phonons, as the bare bands' conductivity masses, averaged over each edge's carriers at 300 K", "program": "The DFT code and BoltzTraP2 26.3.1", "known_error": "In our tests against HSE06 with spin–orbit coupling, r²SCAN's mean masses were 8% off for the electrons of 12 semiconductors and 13% off for the holes of nine, which were mostly too light."}, "notes": ["A carrier's mass is the harmonic mean over directions.", "The distance to the next band is the least at one k-point, among the states within 0.1 eV of the edge.", "Spin–orbit coupling on its heavy atoms can change the masses markedly.", "The remaining notes are on the crystal's structure and ground state.", "r²SCAN+rVV10 puts Cu's and Ag's filled d levels too high, so such a compound's gap is typically 0.6 to 1.1 eV too narrow, and can close.", "With spin–orbit coupling a gap in r²SCAN+rVV10 is usually too narrow, so it needn't be nearer the real one than the gap without."], "values": {"electron_mass_mₑ": 0.15, "electron_masses_by_direction_mₑ": {"at 12° from the normal to the ab plane": 0.13, "along b": 0.16, "at 12° from a": 0.18}, "electron_density_of_states_mass_mₑ": 0.14, "effective_density_of_conduction_states_at_300_K_per_cm3": 1.3e+18, "conduction_bottom_at": "Γ", "distance_to_the_next_conduction_band_eV": 1.35, "hole_mass_mₑ": 0.77, "hole_masses_by_direction_mₑ": {"at 6° from the normal to the ab plane": 0.61, "along b": 0.64, "at 6° from a": 1.4}, "hole_density_of_states_mass_mₑ": 1.7, "effective_density_of_valence_states_at_300_K_per_cm3": 5.5e+19, "valence_top_at": "Γ", "distance_to_the_next_valence_band_eV": 0.06}, "structure": {"cell": {"a": 13.377, "b": 6.056, "c": 6.024, "beta": 115.11}, "sites": [["Ag", "4c", 0.2454, 0, 0.292], ["Hg", "2a", 0, 0.609, 0], ["Si", "2b", 0, 0.0854, 0.5], ["Te", "4c", 0.1346, 0.8299, 0.8264], ["Se", "4c", 0.1062, 0.2772, 0.3553]], "relaxed_in": "r²SCAN+rVV10", "starting_structure": "a calculated one from the Open Quantum Materials Database"}, "ground_state": {"method": "r²SCAN+rVV10", "program": "dft", "energy_above_hull_meV_per_atom": 67, "magnetic_order": "none"}, "run_times": {"this_property": ["r²SCAN+rVV10 single point with band energies, 5 runs (8 atoms, 120 k-points): from 10 s (bands at 72 k-points) to 21 s (bands at 289 k-points) on 16 vCPUs (AMD EPYC), summing to 88 s.", "BoltzTraP2, band interpolation and Boltzmann transport (8 atoms, 4 bands, 595 irreducible k-points): 6 s on 4 vCPUs (Intel Xeon).", "Together these used 24 vCPU-minutes."]}}